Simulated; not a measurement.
{"formula": "WS2", "space_group": "P6_3/mmc", "property": "point defect", "of": {"defect": "interstitial F"}, "method": {"name": "r²SCAN+rVV10 supercell at one k-point, searched from several starting structures in PBEsol, corrected for its size, and set against HSE06's band edges, with the energies of the states that are stable or nearly so from a larger supercell of 114 atoms", "program": "VASP 6.6.1, with our DFT code for the band edges and the permittivity, and pydefect 0.10.1 for the correction", "known_error": "This sort of defect wasn't checked systematically, but donors' levels deeper than 0.1 eV were 0.4 eV from measured ones on average, and anion vacancies' 0.6 eV; formation energies were 0.5 eV off for Schottky and Frenkel pairs, nearly all in halides, and a like calculation of neutral oxygen vacancies was 0.8 eV off; those tests had no larger supercell."}, "notes": ["Charges from +1 to −1 were calculated, in a supercell of 54 atoms whose images lie 9.5 Å apart. There, at one mean-value k-point, away from Γ, VASP relaxed eleven defect structures with PBEsol, and then, with r²SCAN+rVV10, the best at each charge that the defect held. A relaxation stops, often at its first step in the second functional, once it is predicted to gain under 4 meV more in the first or 8 meV in the second, and that gain is counted. One that runs out of steps may have up to 50 meV left. The size correction (after Kumagai and Oba) uses a static permittivity of 5.4 to 13.3 by axis.", "F₂ is taken as no richer than at 1000 K and 1 bar, and all else is at 0 K.", "Only its likeliest places were calculated, so a lower one may have been missed. Only the nearest neighbours are listed, so longer bonds may be left out.", "The remaining notes are on the crystal's structure and ground state.", "The gap in r²SCAN+rVV10 is typically 20 to 30% too narrow, by our tests."], "structure": {"cell": {"a": 3.17, "c": 12.492}, "sites": [["W", "2c", "1/3", "2/3", 0.25], ["S", "4f", "1/3", "2/3", 0.6249]], "relaxed_in": "r²SCAN+rVV10", "starting_structure": "a measured one from the Crystallography Open Database"}, "values": {"host_band_gap_eV": 1.58, "stable_charges": [0, -1], "transition_levels": [{"charges": "0/-1", "above_valence_band_eV": 0.09, "below_conduction_band_eV": 1.48, "kind": "shallow acceptor"}], "formation_energy_with_fermi_level_at_valence_band_top_eV": {"+1": 2.68, "0": 2.54, "-1": 2.63}, "formation_energy_with_fermi_level_in_mid_gap_eV": 1.84, "growth_for_these_energies": {"favours_the_defect": "most", "chemical_potentials_from_elements_at_0_K_eV": {"F": -2.93}, "in_equilibrium_with": ["elemental S", "solid WF₆ from the Materials Project"]}}, "ground_state": {"method": "r²SCAN+rVV10", "program": "our DFT code", "energy_above_hull_meV_per_atom": 0, "magnetic_order": "none"}, "notes_on_the_results": {"notes": ["Aligned by the mean electrostatic potential, HSE06's valence-band top lies 0.23 eV below r²SCAN+rVV10's, and its conduction-band bottom 0.20 eV above r²SCAN+rVV10's, whose gap is 1.15 eV with the supercell's settings. These values leave out spin–orbit coupling, which narrows the ground state's gap by 0.05 eV. Unless it is said below, a deep level stays put while those edges move, so its depth changes by that edge's shift.", "With r²SCAN+rVV10, VASP also relaxed the states that are stable or nearly so in a larger supercell, of 114 atoms whose images lie 13.8 Å apart, and corrected them likewise. That changed their energies by −0.03 eV at +1 and +0.08 eV at −1. The results include those changes, while the structures and any other state's energy are the first cell's. Counting from the valence-band top, the first cell alone gave (0/−1) shallow, about 0.093 eV from the valence-band top by a hydrogen-like model.", "The level (0/−1) is shallow: no deeper state of its hole was found by a search that began in PBEsol, and a hydrogen-like model with a calculated band mass of 0.67 free-electron masses binds it by roughly 0.093 eV. No positive state was found to be stable in the gap (though the crossing (+1/−1) lies only 0.02 eV inside the valence band).", "At a charge of −1, it has 6 S at 2.45 to 2.49 Å.", "At a charge of +1 it or the atoms near it can rearrange, but the best such structure that was found misses being stable by 0.14 eV where it comes nearest: it has 1 S at 1.61 Å.", "From its element at 0 K, whatever else that would form, it costs 2.93 eV less.", "The functionals r²SCAN+rVV10 and HSE06 agree that this defect can turn negative (an acceptor level), but not on whether it can also turn positive (a donor level): in r²SCAN+rVV10 it is stable at a charge of 0 and −1; in HSE06 at +1 and −1. A level counts here however deep it is, and needn't dope the crystal. Further charges may be stable in HSE06. No level has a value in two of them. These results aren't independent: the hybrid starts from r²SCAN+rVV10's structures and spins and tries no other charge, and r²SCAN+rVV10 takes HSE06's band edges. The defect wasn't calculated in DD-RSH-CAM.", "Across a series of dopants between the atoms in this crystal, r²SCAN+rVV10, HSE06 and DD-RSH-CAM only partly agree on the trend of the levels that all three give as values. Among 6 dopants, 10 pairs of those levels have the same charges and lie at least 5% of the gap apart in some functional, and all three put 7 of these pairs in the same order. That leaves out any level that one of them doesn't settle, on which they may agree less. On whether a dopant can turn positive, negative, both or neither anywhere in the gap, they agree for 10 of the 11 whose stable charges all three give."]}, "run_times": {"this_property": ["Our DFT code, r²SCAN single point, 2 runs (6 atoms): 5 s (98 k-points) and 5 s (432 k-points) on 4 vCPUs (AMD EPYC).", "Our DFT code, r²SCAN single point with band energies, 4 runs (6 atoms): from 4 s (98 k-points, bands at 7 k-points) to 5 s (98 k-points, bands at 21 k-points) on 4 vCPUs (AMD EPYC), summing to 18 s.", "Our DFT code, HSE06 single point with band energies (6 atoms, 243 k-points, bands at 4 k-points): 33 s on 16 vCPUs (AMD EPYC).", "Our DFT code, r²SCAN DFPT Γ-point phonons, permittivity and Born charges with their ground state (6 atoms, 243 k-points, further k-points of its own for the field's response): 18 s on 16 vCPUs (AMD EPYC).", "pydefect, finite-size charge corrections, 13 runs: 2 to 3 s each on 4 vCPUs (AMD EPYC), summing to 31 s.", "Its runs, timed or not, include those on the perfect crystal, and any on an element, but not those behind its hull of competing phases."]}}